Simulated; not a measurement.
{"formula": "Ta4S9Br8", "space_group": "I4mm", "property": "effective masses", "method": {"name": "r²SCAN+rVV10 without spin–orbit coupling or phonons, as the bare bands' conductivity masses, averaged over each edge's carriers at 300 K", "program": "The DFT code and BoltzTraP2 26.3.1"}, "notes": ["A carrier's mass is the harmonic mean over directions.", "The distance to the next band is the least at one k-point, among the states within 0.1 eV of the edge.", "Values are capped at 50 mₑ. A heavier mass is only rough, and the interpolation's noise can make it far too light.", "Coordinates of k are in the reciprocal axes of the conventional cell."], "caution": "The crystal's structure or ground state is in some doubt; see the notes after the results.", "values": {"electron_mass_mₑ": 3.5, "electron_masses_by_direction_mₑ": {"in the ab plane": 3.0, "along c": 5.2}, "electron_density_of_states_mass_mₑ": 7.8, "effective_density_of_conduction_states_at_300_K_per_cm3": 5.5e+20, "conduction_bottom_at": "zone-boundary point k = (0.5, 0, 0.5)", "distance_to_the_next_conduction_band_eV": 0.0, "hole_mass_mₑ": 4.7, "hole_masses_by_direction_mₑ": {"in the ab plane": 3.2, "along c": "over 50"}, "hole_density_of_states_mass_mₑ": 6.1, "effective_density_of_valence_states_at_300_K_per_cm3": 3.8e+20, "valence_top_at": "near k = (0, 0, 0.5)", "distance_to_the_next_valence_band_eV": 0.61}, "structure": {"cell": {"a": 12.779, "c": 6.946}, "sites": [["Ta", "8d", 0.1828, 0, 0], ["S", "2a", 0, 0, 0.1113], ["S", "8c", 0.1348, 0.1348, 0.7552], ["S", "8c", 0.197, 0.197, 0.0042], ["Br", "8d", 0.2334, 0, 0.346], ["Br", "8d", 0.3604, 0, 0.8552]], "relaxed_in": "r²SCAN+rVV10", "starting_structure": "a measured one from the Crystallography Open Database"}, "ground_state": {"method": "r²SCAN+rVV10", "program": "dft", "energy_above_hull_meV_per_atom": 3, "magnetic_order": "none"}, "notes_on_the_results": {"notes": ["Holes, whose edge lies at a point near k = (0, 0, 0.5): 3.20 mₑ in the ab plane and 70 along c, with a harmonic mean of 4.69. Their density-of-states mass, with all bands and valleys, is 6.15 mₑ. At the edge's own wavevector, the next band lies 0.67 eV lower. Among the states within 0.1 eV of the edge, that vertical distance falls to about 0.61 eV.", "The remaining notes are on the crystal's structure and ground state.", "In our tests on crystals of molecules, so narrow a gap in r²SCAN+rVV10 was typically 25 to 40% narrower than HSE06's."], "on_the_method": {"known_error": "We have no test on crystals of molecules or on bands as narrow as its electrons' and holes', whose masses depend strongly on the functional, and whose real carriers often hop as small polarons."}}, "run_times": {"this_property": ["r²SCAN+rVV10 single point with band energies, 6 runs (21 atoms, 24 k-points): from 11 s (bands at 17 k-points) to 67 s (bands at 320 k-points) on 16 vCPUs (AMD EPYC), summing to 4.1 min.", "r²SCAN+rVV10 single point with band energies (21 atoms, 24 k-points, bands at 1 k-point): 9 s on 4 vCPUs (AMD EPYC).", "BoltzTraP2, band interpolation and Boltzmann transport (21 atoms, 4 bands, 416 irreducible k-points): 6 s on 4 vCPUs (Intel Xeon).", "Together these used 67 vCPU-minutes."]}}